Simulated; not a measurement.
{"formula": "VPd2", "space_group": "Immm", "property": "core-level shift in X-ray photoemission", "of": {"line": "Pd 3d", "reference": "palladium, in space group 225"}, "method": {"name": "r²SCAN without spin–orbit coupling, with a core electron lifted to the Fermi level on one atom in a supercell of 36 atoms, and the valence electrons relaxed (ΔSCF). Our own script subtracts the reference crystal's result", "program": "VASP 6.6.1", "known_error": "Our only tests on magnets were ten lines of Fe, Co, Ni, NiO, Co₃Sn₂S₂, CuBi₂O₄ and VN (to which r²SCAN gives moments), of which divalent Cu's lay 1.5 eV below the measured one, and the others from 0.7 below to 0.4 above, while in ionic oxides without moments most lines were about 1 eV too high."}, "notes": ["A positive shift is a higher binding energy than the reference's. The initial-state part is from the level's depth in the ground state, and the screening part is positive where the hole is screened less well than in the reference. Satellites, vibrations and surfaces are left out.", "The level's depth is from the crystal's own cell, and the screening part from two runs of the supercell with the same settings, with the hole and without. There the hole's atom is a species of its own, and the others may have softer PAW files.", "The reference was calculated at its measured structure.", "The remaining notes are on the crystal's structure and ground state.", "r²SCAN can give a metal moments that are too large, or that the real one lacks, and can choose the wrong order.", "r²SCAN's large moments on V made several metals' volumes over 5% too large in our tests."], "caution": "The crystal's structure or ground state is in some doubt; see the notes after the results.", "structure": {"cell": {"a": 2.747, "b": 3.805, "c": 8.283}, "sites": [["V", "2a", 0, 0, 0], ["Pd", "4i", 0, 0, 0.3367]], "relaxed_in": "r²SCAN", "starting_structure": "a measured one from the Crystallography Open Database"}, "values": {"binding_energy_from_the_fermi_level_eV": 336.24, "binding_energy_shift_eV": 1.16, "initial_state_part_eV": 0.7, "screening_part_eV": 0.46, "counted_from": "the Fermi level", "reference_counted_from": "the Fermi level"}, "ground_state": {"method": "r²SCAN", "program": "our DFT code", "energy_above_hull_meV_per_atom": 0, "magnetic_order": "antiferromagnetic"}, "notes_on_the_results": {"notes": ["The spins were started in the crystal's antiferromagnetic order. The reference, palladium, is calculated with no moments allowed, so any shift includes what the moments themselves do.", "The remaining notes are on the crystal's structure and ground state.", "Learned potentials relaxed some other structures of this formula and put them higher, and DFT didn't calculate them, so one may still be lower.", "In its magnetic order, a distortion strains the crystal by up to 0.3%, which is averaged out in the structure that is given."]}, "run_times": {"this_property": ["VASP, r²SCAN ground state with its core levels, 2 runs: 15 s (1 atom, 24×24×24 k-mesh) and 10 min (6 atoms, 972 k-points, spin-polarised) on 16 vCPUs (AMD EPYC).", "VASP, r²SCAN ΔSCF core-level binding energy from a ground state and a core-hole run, 2 runs: 4.9 min (27 atoms, 4×4×4 k-mesh) and 28 min (36 atoms, 48 k-points, spin-polarised) on 16 vCPUs (AMD EPYC).", "Together these used 12 vCPU-hours.", "Its runs, timed or not, include those on its reference."]}}